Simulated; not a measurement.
{"formula": "Zn11Sn", "space_group": "I4_1/amd", "property": "Mössbauer parameters", "of": {"nucleus": "119Sn"}, "method": {"name": "r²SCAN", "program": "dft", "known_error": "In our tests its isomer shifts missed 27 measured ones by 0.12 mm/s on average, and its splittings were typically a quarter off, and too large for tin(II)."}, "notes": ["The parameters are for atoms at rest. Velocities are for the γ ray of 23.87 keV. The splitting has the sign of eQVzz, for the excited level's tabulated quadrupole moment Q of −132 mb (Stone, IAEA, INDC(NDS)-0833, 2021).", "The isomer shift is against CaSnO₃ or SnO₂, from the density at the nucleus by a straight line that is fitted to the measured shifts of 27 sites. How well it ranks similar crystals hasn't been tested.", "Spin–orbit coupling is left out, which can move the gradients at and beside Sn. In our tests it moved some heavy elements' by next to nothing, and Bi's in Bi₂Se₃ by over half.", "The remaining notes are on the crystal's structure and ground state.", "r²SCAN puts grey tin, the reference for Sn, about 0.1 eV per atom too far below white tin, the metal (against the real difference in Mehl et al., arXiv:2010.07168). So a metal's formation energy can be about 0.1 eV too high for each Sn atom, as our fit to measured intermetallics also finds, with a wide scatter. That changes its energy above the hull only where elemental Sn is a competing phase."], "values": {"sites": {"Sn": {"isomer_shift_mm_per_s": 3.46, "quadrupole_splitting_mm_per_s": 0.45, "Vzz_1e21_V_per_m2": -5.39, "asymmetry": 0, "Vzz_axis": "along c (towards a neighbouring Zn)"}}}, "structure": {"origin_choice": 2, "cell": {"a": 10.614, "c": 6.716}, "sites": [["Zn", "4a", 0, 0.75, 0.125], ["Zn", "8c", 0, 0, 0], ["Zn", "32i", 0.122, 0.0453, 0.6797], ["Sn", "4b", 0, 0.25, 0.375]], "relaxed_in": "r²SCAN", "starting_structure": "a calculated one from the Alexandria database"}, "ground_state": {"method": "r²SCAN", "program": "dft", "energy_above_hull_meV_per_atom": 61, "magnetic_order": "none"}, "notes_on_the_results": {"notes": ["By Löwdin's projections, Sn's valence shell holds 1.97 s and 3.06 p electrons, of which the p orbital along the axis of Vzz holds 1.08 electrons, and the two across it 0.99 each on average. These counts move charge from anions to cations, so they compare only between sites with like neighbours, and to about 0.03 electron. In our tests an imbalance of under 0.2 electron followed the gradient poorly. In a few test crystals an s electron was worth about +3.6 mm/s of shift, and a p electron −0.4."]}, "run_times": {"this_property": ["r²SCAN single point with electric field gradients, 2 runs (24 atoms): 22 s (256 k-points) and 43 s (500 k-points) on 16 vCPUs (Intel Xeon).", "r²SCAN single point (24 atoms, 256 k-points): 32 s on 16 vCPUs (Intel Xeon).", "Together these used 26 vCPU-minutes."]}}